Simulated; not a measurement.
{"formula": "K2PtCl6", "space_group": "Fm-3m", "property": "band gap", "method": {"name": "HSE06, without phonons or spin–orbit coupling, but for the values that name the coupling", "program": "dft", "known_error": "We have no test on such crystals, and in our tests on nine compounds of Pd, Pt or Ir without moments, none an oxide, fluoride or chloride, HSE06 missed the measured gap by 0.3 eV on average, either way."}, "notes": ["If this gap lies between the filled and the empty d levels of Pt, excitations within that shell can absorb light far below it.", "The change that spin–orbit coupling makes to the gap is from HSE06 made self-consistent with it."], "structure": {"cell": {"a": 9.661}, "sites": [["K", "8c", 0.25, 0.25, 0.25], ["Pt", "4a", 0, 0, 0], ["Cl", "24e", 0.2407, 0, 0]], "relaxed_in": "r²SCAN+rVV10", "starting_structure": "a measured one from the Crystallography Open Database"}, "values": {"band_gap_eV": 3.07, "gap_type": "direct", "valence_top_at": "X", "conduction_bottom_at": "X", "least_direct_gap_eV": 3.07, "band_gap_with_spin_orbit_eV": 2.95, "least_direct_gap_with_spin_orbit_eV": 2.95}, "ground_state": {"method": "r²SCAN+rVV10", "program": "dft", "energy_above_hull_meV_per_atom": 0, "band_gap_eV": 1.95, "band_gap_with_spin_orbit_eV": 1.82, "magnetic_order": "none"}, "notes_on_the_results": {"notes": ["The remaining notes are on the crystal's structure and ground state.", "An estimate puts this formula's other structure higher. It rests on a stored DFT result in the DFT code's r²SCAN, shifted by a fit to the scale of the DFT code's r²SCAN+rVV10. Only the shift depends on a structure that a learned potential relaxed."]}, "run_times": {"this_property": ["HSE06 single point, 2 runs (9 atoms): 7 s (16 k-points) and 11 s (4×4×4 k-mesh) on 16 vCPUs (AMD EPYC).", "HSE06+SOC single point (9 atoms, 16 k-points): 19 s on 16 vCPUs (AMD EPYC).", "Together these used 9.9 vCPU-minutes."]}}